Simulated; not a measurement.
{"formula": "Ir3PdSi4", "space_group": "Pm", "property": "optical response and colour of a metal", "method": {"name": "r²SCAN", "program": "dft", "known_error": "In our tests on 21 metals, its reflectance near 633 nm missed the measured one by 4 percentage points in the median, but by 19 to 28 in copper, TiN and AuAl₂, and in an earlier test by 38 in VN."}, "notes": ["The spectrum is that of independent particles, without local fields or spin–orbit coupling. The free electrons' damping isn't calculated, but taken as 0.1 eV. The transitions between bands are smeared by 0.1 eV, and their lifetimes, which would smooth peaks and dips, are left out.", "A reflectance is a flat surface's at normal incidence, and the colour is that of its mirror reflection in daylight. They and ε are means over polarisations. The film is free-standing and has that mean ε, and the sunlight is AM1.5G. The sphere is far smaller than the wavelength, and a value for a range is a mean over photon energy.", "The lowest plasmon is taken as the first energy at which ε₁ rises through zero with an ε₂ under 2, or under 5 if that zero is sharp. The strongest peak of energy loss can lie far higher. Over 8 eV ε₁ often grazes zero, so the plasmon can be many eV wide, and another zero could have counted. Its energy hasn't been tested against measurement."], "structure": {"cell": {"a": 5.488, "b": 3.397, "c": 6.167, "beta": 90.53}, "sites": [["Ir", "1a", 0, 0, 0], ["Ir", "1a", 0.5007, 0, 0.0904], ["Ir", "1b", 0.5028, 0.5, 0.4957], ["Pd", "1b", 0.0029, 0.5, 0.5939], ["Si", "1a", 0.1916, 0, 0.3617], ["Si", "1a", 0.6711, 0, 0.7271], ["Si", "1b", 0.326, 0.5, 0.8661], ["Si", "1b", 0.8141, 0.5, 0.2172]], "relaxed_in": "r²SCAN", "starting_structure": "a guess, made by putting other elements into another crystal's structure, and relaxing or resizing it with learned potentials"}, "values": {"unscreened_plasma_energy_of_free_electrons_eV": 3.61, "least_unscreened_plasma_energy_over_polarisations_eV": 1.8, "polarisation_of_plasmon_and_onset": "in the direction in which the crystal conducts best", "lowest_plasmon_eV": 21.36, "interband_onset_eV": null, "reflectance_percent": {"450 nm": 43, "550 nm": 42, "633 nm": 42, "650 nm": 41}, "permittivity_at_633_nm": {"ε1": 13, "ε2": 13}, "interband_ε2": {"0.5 eV": 12, "0.75 eV": 7.7, "1 eV": 8.0, "1.25 eV": 8.4, "1.5 eV": 8.7, "2 eV": 13, "3 eV": 14, "5 eV": 12}, "colour_CIELAB": {"L*": 71, "a*": 0, "b*": -1, "C*": 1}, "sunlight_absorbed_by_an_opaque_piece_percent": 56, "daylight_through_a_10_nm_film_percent": 31, "width_of_hyperbolic_range_eV": 0.37, "absorption_of_a_small_sphere_in_water_um2_per_um3": {"400 to 700 nm": 8.1, "700 to 1350 nm": 5.6}, "mean_interband_ε2_from_800_to_2500_nm": 8.4}, "ground_state": {"method": "r²SCAN", "program": "dft", "energy_above_hull_meV_per_atom": 0, "magnetic_order": "none"}, "notes_on_the_results": {"notes": ["The free electrons' plasma energy is 3.61 eV (5.5 along b, 2.3 nearly perpendicular to the ab plane and 1.8 at 4° from a). The plasmon is given for light polarised in the direction in which the crystal conducts best. That polarisation's ε₁ first rises through zero at 1.34 eV, but with an ε₂ of 7.1 that is too damped to count as a plasmon. The lowest zero that is sharp, or has little loss, is the plasmon at 21.36 eV.", "Up to 8 eV, the mean ε₂ of the transitions between bands has a local peak of 16 at 3.3 eV. For light polarised in the direction in which the crystal conducts best, the ε₂ of the transitions between bands is already over 1 at 0.3 eV, the lowest energy that is looked at, so no onset is given. A clear window, in which it stays under 1 just above the plasmon, is looked for only where the plasmon lies under 5 eV.", "At 633 nm, by axis, ε is 8.8 + 10i along b, 14 + 15i at 44° from c and 16 + 13i at 44° from a. Depending on the polarisation, the reflectance runs from 36 to 51%, a contrast of 14 points by the unrounded values.", "Between 0.5 and 5 eV, a small sphere of it in water absorbs with its most prominent peak at 1.26 eV, where its cross-section for each volume is 8.0 μm² per μm³ and ε is −2.4 + 7.2i for the polarisation that absorbs most. By 5 eV that cross-section has risen further, to 33. The sphere's plasmon needs ε₁ near −3.5 and a small ε₂.", "From 0.74 eV to 1.11 eV the crystal is hyperbolic: ε₁ is negative for one polarisation and positive for another, and in both larger in size than ε₂. The loss matters least at 0.88 eV, where ε is −23 + 10i along b and 12 + 5.4i at 24° from a. Its lower end is set by the positive ε₁, and just beyond it ε is 11 + 11i at 41° from c. Its upper end is set by the negative ε₁, and just beyond it ε is −7.6 + 7.7i along b."]}, "run_times": {"this_property": ["r²SCAN single point with independent-particle optics (8 atoms, 504 k-points, 252-point k-mesh for the optics, 100 bands, k·p interpolation between the k-points): 96 s on 4 vCPUs (AMD EPYC)."]}}